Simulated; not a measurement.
{"formula": "Na3U3TaN8", "space_group": "R-3m", "property": "a calculation that gave no result", "of": {"calculation": "an absorption spectrum", "settings": {"gap": "HSE06", "wavelength": 589, "thickness": 500}}, "method": {"name": "an absorption spectrum, for the crystal as relaxed in r²SCAN", "program": "dft"}, "notes": ["The remaining notes are on the crystal's structure and ground state.", "A partly filled 5f shell has several states in r²SCAN, and a calculation can end in one that is up to 0.1 eV per atom above the lowest, with another gap and another ranking of the magnetic orders. In our tests against measurement, r²SCAN bound U₂N₃ too strongly, by 0.12 to 0.15 eV per atom, though it had UN's formation energy right.", "The ground state's moments on uranium are the spins alone, without the orbital moments that spin–orbit coupling brings. The real moments on uranium, and their order, may be quite different, or they may vanish.", "The ground state's two gaps alone don't show whether spin–orbit coupling has inverted the bands.", "With spin–orbit coupling a gap in r²SCAN is usually too narrow, unless the bands are inverted, so it needn't be nearer the real one than the gap without.", "r²SCAN can choose the wrong magnetic order, or give one to a crystal that really has none."], "caution": "The crystal's structure or ground state is in some doubt; see the notes after the results.", "structure": {"cell": {"a": 6.792, "c": 16.988}, "sites": [["Na", "9d", 0.5, 0, 0.5], ["U", "9e", 0.5, 0, 0], ["Ta", "3a", 0, 0, 0], ["N", "6c", 0, 0, 0.2703], ["N", "18h", 0.1597, 0.8403, 0.0591]], "relaxed_in": "r²SCAN", "starting_structure": "a calculated one from the Alexandria database"}, "ground_state": {"method": "r²SCAN", "program": "dft", "energy_above_hull_meV_per_atom": 96, "magnetic_order": "antiferromagnetic"}, "notes_on_the_results": {"notes": ["It was stopped before it finished.", "The remaining notes are on the crystal's structure and ground state.", "In its magnetic order, a distortion strains the crystal by up to 0.4% and shifts atoms by up to 0.06 Å, which is averaged out in the structure that is given.", "At its size, the gap in r²SCAN is typically 20 to 40% too narrow, by our tests, and can be under half the real one."]}, "run_times": {"this_calculation": ["r²SCAN single point with independent-particle optics, unfinished (30 atoms, 256 k-points, 177 empty bands, spin-polarised): 5.0 h on 16 vCPUs (Intel Xeon)."]}}